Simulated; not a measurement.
{"formula": "Ca2NbVO6", "space_group": "P-1", "property": "altermagnetism and spin splitting", "method": {"name": "r²SCAN+U (U = 1 eV on V)", "program": "dft", "known_error": "Its classing of a given order agreed with a second analysis for all 137 antiferromagnets in our tests, so it is as sure as the calculated order and structure."}, "notes": ["The remaining notes are on the crystal's structure and ground state.", "In our tests on oxides, the gap in r²SCAN with a U missed measured ones by 0.5 eV on average, and was about as often too wide as too narrow.", "r²SCAN+U can choose the wrong magnetic order, or give one to a crystal that really has none.", "With a U, an order of the d orbitals can distort a crystal far more than it really does."], "structure": {"cell": {"a": 5.442, "b": 5.448, "c": 5.505, "alpha": 119.5, "beta": 119.34, "gamma": 90.31}, "sites": [["Ca", "2i", 0.2529, 0.733, 0.4871], ["Nb", "1a", 0, 0, 0], ["V", "1e", 0.5, 0.5, 0], ["O", "2i", 0.1954, 0.6938, 0.0004], ["O", "2i", 0.2606, 0.1562, 0.9167], ["O", "2i", 0.2939, 0.2917, 0.4913]], "relaxed_in": "r²SCAN+U (U = 1 eV on V)", "starting_structure": "a calculated one from the Alexandria database"}, "values": {"is_altermagnet": false, "largest_spin_moment_within_a_sphere_μB": 1.45}, "ground_state": {"method": "r²SCAN+U", "program": "dft", "energy_above_hull_meV_per_atom": 17, "magnetic_order": "antiferromagnetic"}, "notes_on_the_results": {"notes": ["In the calculated order, spins are parallel out to 5.44 Å, and opposed in all of the V–V pairs at 5.52 Å and in none at 7.68 Å. The real crystal's pattern can be another.", "It isn't an altermagnet, since a translation takes one spin's atoms to the other's, which makes the two spins' bands the same at every k-point. None of the orders that were searched is one.", "The remaining notes are on the crystal's structure and ground state.", "The crystal's relaxation began in space group C2/m with 10 atoms in the primitive cell, and didn't keep that symmetry.", "The crystal lies 17 meV per atom above another structure of this formula, one from Alexandria in space group P2_1/c."]}}